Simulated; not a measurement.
{"formula": "RbBaRhF6", "space_group": "F-43m", "property": "spin–orbit splittings at the band edges", "method": {"name": "r²SCAN with spin–orbit coupling", "program": "dft", "known_error": "In our tests on 11 semiconductors with no atom heavier than tellurium, r²SCAN's split-off energies were typically 5% under the measured ones (in Carrier and Wei, arXiv:cond-mat/0403409), while its gaps are usually too narrow, and its spin splittings have had only one test against measurement (Sakano et al., arXiv:1205.3005)."}, "notes": ["The bands, and so the gap, were made self-consistent with spin–orbit coupling, with no atom moved.", "The remaining notes are on the crystal's structure and ground state.", "In our tests on compounds of Rh, Ir, Pd, Pt or Au with oxygen or a halogen, the gap in r²SCAN was typically 30 to 50% narrower than HSE06's, which may itself be too wide."], "values": {"r²SCAN_gap_without_the_coupling_eV": 2.77, "r²SCAN_gap_with_the_coupling_eV": 2.68, "valence_top_at": "X", "conduction_bottom_at": "X", "valence_split_off_energy_eV": 0.23, "valence_spin_splitting_meV": 0, "valence_spin_splitting_coefficient_α_eV_Å": "under 0.05", "conduction_spin_splitting_meV": 0, "conduction_spin_splitting_coefficient_α_eV_Å": "under 0.05"}, "structure": {"cell": {"a": 8.251}, "sites": [["Rb", "4a", 0, 0, 0], ["Ba", "4b", 0.5, 0.5, 0.5], ["Rh", "4c", 0.25, 0.25, 0.25], ["F", "24g", 0.0107, 0.25, 0.25]], "relaxed_in": "r²SCAN", "starting_structure": "a calculated one, made by putting other elements into a structure from the Materials Project or the Crystallography Open Database and relaxing it with the learned potential PET-OMat"}, "ground_state": {"method": "r²SCAN", "program": "dft", "energy_above_hull_meV_per_atom": 0, "magnetic_order": "none"}, "notes_on_the_results": {"notes": ["Without the coupling, the valence edge at X has three levels within 253 meV. With it, the second pair of levels there lies 189 meV lower than the first, and the third 395 meV lower. That fits one threefold level which the crystal field has split, with a split-off energy of 232 meV, though the levels' orbitals weren't examined. The coupling has the reverse of its sign in p orbitals, so papers often give this energy a minus sign.", "Without the coupling, the conduction edge isn't a threefold level that lies clear of the other bands, so it gets no split-off energy.", "Spins at the valence edge: the band's two branches lie within 1 meV of each other. Near X they have no splitting that is linear in k, or one with a coefficient under 0.05 eV Å. The fit gives about 0.007, which is too small to be resolved here.", "Spins at the conduction edge: the band's two branches lie within 1 meV of each other. Near X they have no splitting that is linear in k, or one with a coefficient under 0.05 eV Å."]}, "run_times": {"this_property": ["r²SCAN+SOC single point with band energies (9 atoms, 4×4×4 k-mesh, with a search for the band edges over many further k-points): 14 s on 16 vCPUs (Intel Xeon)."]}}